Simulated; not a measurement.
{"material": "amorphous C₅₈H₃₀Si₁₂ at 2.226 g/cm³", "family": "covalent amorphous films", "design": {"base": "C", "second": "Si", "second_percent": 12, "third": "H", "third_percent": 30, "fourth": null, "fourth_percent": 0, "packing": 87}, "nominal_atomic_percent": {"C": 58.0, "H": 30.0, "Si": 12.0}, "method": "One cell of this glass, which learned potentials quenched from the melt and DFT then relaxed. One cell's values scatter about the glass's. Springs hindered gas molecules from forming while it was hot, and where there is Si they also hinder any O from bonding to C or H. The density is an input. So fast a quench leaves far more dangling bonds than a real film has, and the composition may really crystallise or unmix. VASP then calculated the cells in r²SCAN+rVV10 at one k-point, without spin. A learned potential proposes how the ions follow a strain or a field, and directions in which it slides are pinned. That can leave one cell's modulus a fifth too high. The moduli are Voigt's averages, an upper bound. Neighbours are counted within 0.4 Å of the sum of their covalent radii but not across four-membered rings, and their means are over the atoms other than hydrogen. The mean bond length averages each kind of bond's median, and leaves out bonds to hydrogen. The formation energy is from the elements' crystals and molecules, with no correction. The electrons' responses are plain r²SCAN's. The spectrum is of independent electrons on a finer mesh, with the empty bands raised by HSE06's shift. The index is at 633 nm, from ε∞ in a finite field, with that spectrum's dispersion.", "check_against_measurements": {"summary": "Against measurements on deposited films, at their measured densities, this method's mean error, and its root-mean-square error in a change, were: Young's modulus 15% high and 31% (9 cases, and 4 with no value); index 31% high and 76% (10 cases, and 7 with no value); dielectric constant κ 4% low and 23% (13 cases, and 1 with no value). Over amorphous materials of all sorts, they were 1% high and 2% for 50 bond lengths, and 1% high and 13% for 53 coordination numbers. The index did no better than predicting no change. No formation energy or thermal conductivity was compared.", "properties": {"Young's modulus": {"bar": "missed, with an error in a change of 31%, against a bar of 22% and 143% for predicting no change", "least_change_taken_as_resolved": "37%"}, "dielectric constant κ": {"bar": "missed, with an error in a change of 23%, against a bar of 15% and 40% for predicting no change", "least_change_taken_as_resolved": "27%"}, "mean bond length": {"bar": "missed, with an error in a change of 2.7% among films, against a bar of 2% and 22% for predicting no change", "least_change_taken_as_resolved": "4%"}, "mean coordination number": {"bar": "missed, with an error in a change of 13% (15% among films), against a bar of 10% and 69% for predicting no change", "least_change_taken_as_resolved": "17%"}}, "failed": {"refractive index": "an error in a change of 76%, against a bar of 3.5% and 18% for predicting no change"}}, "atoms_in_the_cell": {"C": 73, "H": 38, "Si": 15}, "density_g_per_cm3": 2.226, "youngs_modulus_gpa": 172.587, "mean_coordination": 3.5, "mean_bond_length_angstrom": 1.643, "formation_energy_ev_per_atom": 0.234, "pressure_gpa": 5.625, "bulk_modulus_gpa": 114.994, "shear_modulus_gpa": 69.042, "hse06_gap_between_levels_at_gamma_ev": 0.839, "failures": ["It gave no response to a field. Its Born charges missed their sum rule by over 0.1 e an atom, as a stalled run's can, and it is left out."], "structure_from_the_learned_potential": {"cubic_cell_side_angstrom": 9.99, "positions_angstrom": {"C": [[4.782, 3.254, 3.192], [9.88, 1.861, 3.608], [4.255, 3.51, 7.157], [1.731, 9.849, 4.29], [7.75, 4.844, 4.078], [2.173, 5.836, 1.263], [6.483, 2.896, 5.677], [7.387, 7.856, 5.59], [1.743, 4.333, 4.482], [5.555, 6.827, 6.657], [5.534, 1.832, 6.004], [8.357, 7.979, 4.484], [5.372, 0.844, 3.497], [0.88, 4.655, 9.568], [2.084, 0.918, 3.261], [2.331, 6.833, 7.442], [2.549, 8.818, 4.593], [3.012, 0.288, 2.291], [3.568, 6.024, 7.977], [1.536, 5.831, 6.694], [4.685, 5.832, 6.993], [1.127, 5.718, 4.302], [0.589, 6.231, 5.635], [7.676, 0.517, 2.59], [5.463, 2.115, 2.771], [4.932, 4.129, 0.967], [6.134, 4.255, 5.776], [0.793, 1.414, 2.574], [7.81, 4.602, 8.647], [7.766, 2.613, 5.164], [9.859, 0.014, 7.578], [1.92, 3.315, 1.248], [5.419, 8.303, 9.461], [5.398, 9.17, 1.957], [1.742, 4.51, 6.875], [9.205, 3.023, 3.316], [9.922, 1.634, 0.22], [0.59, 2.555, 1.413], [6.374, 7.199, 9.775], [7.498, 1.431, 1.441], [6.074, 3.259, 0.718], [4.283, 9.793, 2.87], [4.433, 2.183, 6.929], [9.554, 8.623, 1.19], [4.471, 9.728, 5.357], [4.592, 5.734, 2.947], [0.228, 5.852, 9.127], [9.717, 1.199, 4.831], [8.04, 5.468, 2.733], [2.538, 0.097, 1.025], [6.602, 6.628, 5.709], [0.804, 9.599, 6.478], [4.702, 4.368, 2.387], [8.427, 8.59, 0.1], [8.345, 1.73, 0.269], [6.393, 9.82, 2.948], [3.973, 8.922, 4.153], [1.28, 3.645, 5.759], [8.242, 3.553, 4.205], [7.146, 8.857, 6.51], [8.82, 4.696, 1.655], [1.661, 4.647, 0.685], [5.004, 4.532, 6.572], [5.187, 0.818, 5.002], [6.872, 5.322, 5.142], [7.688, 7.266, 0.092], [9.506, 3.559, 2.033], [5.49, 9.549, 0.447], [2.283, 7.044, 0.655], [8.533, 1.494, 5.503], [0.672, 0.185, 5.23], [4.002, 9.368, 6.726], [6.314, 2.254, 1.632]], "H": [[6.55, 9.131, 3.763], [3.875, 5.813, 3.766], [2.824, 4.415, 4.559], [5.544, 6.017, 3.4], [0.46, 7.31, 5.617], [0.537, 3.706, 9.184], [8.525, 9.862, 2.536], [4.385, 3.272, 4.198], [8.562, 6.419, 2.797], [0.337, 2.608, 7.634], [5.947, 6.214, 9.642], [2.606, 1.712, 3.821], [2.357, 3.399, 2.238], [4.349, 6.472, 2.191], [0.198, 7.744, 1.059], [9.061, 7.166, 4.448], [8.954, 7.526, 7.576], [4.87, 5.016, 0.348], [7.837, 1.127, 3.472], [5.426, 8.085, 2.032], [0.349, 5.698, 3.543], [2.741, 7.844, 1.22], [7.083, 5.765, 2.287], [1.871, 6.435, 3.955], [2.541, 5.714, 2.261], [8.492, 4.459, 7.808], [9.592, 5.799, 5.83], [7.815, 7.929, 3.543], [9.152, 8.458, 2.186], [1.514, 3.71, 3.635], [9.888, 5.746, 8.101], [1.697, 2.642, 5.819], [6.938, 5.114, 8.238], [3.962, 6.49, 8.869], [4.473, 7.956, 4.096], [0.196, 3.53, 5.76], [4.407, 7.904, 9.569], [8.903, 8.913, 4.519]], "Si": [[3.44, 2.932, 0.156], [3.968, 0.615, 9.917], [3.366, 0.855, 7.743], [8.608, 5.618, 0.014], [8.123, 0.385, 6.881], [9.527, 8.488, 8.529], [0.652, 0.191, 1.153], [7.216, 0.101, 9.839], [2.372, 8.46, 6.437], [2.962, 4.215, 8.214], [6.427, 1.403, 7.922], [7.244, 3.019, 9.317], [5.556, 8.5, 7.459], [0.753, 1.44, 8.422], [1.383, 7.279, 9.057]]}}, "structure_relaxed_by_dft": {"cubic_cell_side_angstrom": 9.99, "positions_angstrom": {"C": [[4.789, 3.244, 3.181], [9.863, 1.856, 3.61], [4.243, 3.542, 7.153], [1.7, 9.857, 4.304], [7.733, 4.868, 4.058], [2.168, 5.85, 1.259], [6.391, 2.907, 5.594], [7.358, 7.886, 5.574], [1.8, 4.272, 4.52], [5.538, 6.867, 6.661], [5.385, 1.916, 5.861], [8.345, 7.986, 4.477], [5.355, 0.81, 3.46], [0.843, 4.668, 9.565], [2.076, 0.904, 3.271], [2.334, 6.831, 7.455], [2.498, 8.791, 4.559], [2.994, 0.262, 2.287], [3.573, 6.043, 8.002], [1.539, 5.82, 6.7], [4.696, 5.864, 7.018], [1.215, 5.666, 4.295], [0.633, 6.209, 5.601], [7.686, 0.458, 2.601], [5.455, 2.092, 2.746], [4.97, 4.14, 0.955], [6.118, 4.285, 5.768], [0.788, 1.412, 2.576], [7.782, 4.578, 8.618], [7.683, 2.6, 5.095], [9.812, 0.022, 7.564], [1.913, 3.328, 1.232], [5.394, 8.34, 9.445], [5.386, 9.127, 1.959], [1.71, 4.501, 6.906], [9.193, 3.028, 3.309], [9.924, 1.619, 0.214], [0.596, 2.549, 1.417], [6.345, 7.228, 9.738], [7.546, 1.439, 1.486], [6.172, 3.312, 0.767], [4.266, 9.764, 2.86], [4.336, 2.229, 6.807], [9.598, 8.571, 1.227], [4.415, 9.729, 5.325], [4.621, 5.733, 2.958], [0.197, 5.874, 9.112], [9.672, 1.204, 4.832], [8.101, 5.519, 2.737], [2.558, 0.119, 1.004], [6.578, 6.662, 5.696], [0.773, 9.599, 6.481], [4.746, 4.37, 2.389], [8.453, 8.567, 0.156], [8.378, 1.788, 0.334], [6.388, 9.782, 2.948], [3.937, 8.903, 4.137], [1.27, 3.619, 5.795], [8.202, 3.56, 4.178], [7.144, 8.877, 6.512], [8.794, 4.691, 1.635], [1.614, 4.662, 0.684], [5.009, 4.564, 6.585], [5.134, 0.824, 4.956], [6.863, 5.351, 5.133], [7.65, 7.271, 0.102], [9.499, 3.557, 2.024], [5.495, 9.549, 0.474], [2.311, 7.051, 0.657], [8.468, 1.497, 5.481], [0.638, 0.19, 5.238], [3.955, 9.385, 6.698], [6.366, 2.277, 1.662]], "H": [[6.536, 9.099, 3.772], [4.012, 5.765, 3.867], [2.882, 4.336, 4.638], [5.615, 6.069, 3.276], [0.504, 7.292, 5.552], [0.462, 3.724, 9.195], [8.508, 9.775, 2.497], [4.385, 3.266, 4.184], [8.779, 6.366, 2.867], [0.248, 2.643, 7.652], [5.925, 6.246, 9.553], [2.63, 1.705, 3.798], [2.351, 3.428, 2.226], [4.266, 6.465, 2.238], [0.24, 7.695, 1.078], [9.044, 7.165, 4.511], [8.96, 7.526, 7.618], [4.933, 5.055, 0.369], [7.881, 1.019, 3.506], [5.416, 8.036, 2.014], [0.462, 5.647, 3.505], [2.807, 7.846, 1.202], [7.206, 5.998, 2.319], [1.983, 6.374, 3.974], [2.544, 5.705, 2.256], [8.453, 4.476, 7.76], [9.626, 5.78, 5.776], [7.829, 7.886, 3.522], [9.245, 8.416, 2.248], [1.587, 3.634, 3.673], [9.86, 5.766, 8.084], [1.676, 2.609, 5.897], [6.868, 5.045, 8.239], [3.96, 6.494, 8.909], [4.445, 7.934, 4.089], [0.181, 3.519, 5.743], [4.369, 7.957, 9.544], [8.887, 8.926, 4.486]], "Si": [[3.463, 2.952, 0.176], [4.015, 0.664, 9.904], [3.347, 0.898, 7.71], [8.563, 5.621, 9.977], [8.095, 0.415, 6.885], [9.523, 8.513, 8.559], [0.66, 0.178, 1.165], [7.246, 0.067, 9.917], [2.352, 8.443, 6.418], [2.966, 4.228, 8.24], [6.413, 1.253, 8.103], [7.259, 2.99, 9.327], [5.534, 8.575, 7.462], [0.704, 1.451, 8.397], [1.383, 7.286, 9.052]]}}, "run_times": ["melt and quenches on learned NEPs in LAMMPS, and an anneal on PET-MAD-S 1.6, 6 runs (126 to 128 atoms): 8,132 to 8,397 s each on 4 vCPUs (AMD EPYC).", "r²SCAN+rVV10 relaxation in VASP, 5 runs (126 to 128 atoms): 323 to 720 s each on 16 vCPUs (AMD EPYC).", "r²SCAN response to a field in VASP, with no result, 3 runs: 58 to 3,352 s each on 16 vCPUs (AMD EPYC).", "r²SCAN+rVV10 elastic constants in VASP, 5 runs (126 to 128 atoms): 532 to 1,228 s each on 16 vCPUs (AMD EPYC, Intel Xeon).", "HSE06 levels in VASP, 4 runs (126 to 128 atoms): 64 to 160 s each on 16 vCPUs (AMD EPYC, Intel Xeon).", "r²SCAN optical spectrum in VASP, 4 runs (126 to 128 atoms): 155 to 453 s each on 16 vCPUs (AMD EPYC, Intel Xeon).", "r²SCAN response to a field in VASP (126 atoms): 4,326 s on 16 vCPUs (AMD EPYC).", "a step, with no result: 8,728 s on 16 vCPUs (AMD EPYC)."]}